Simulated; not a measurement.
{"formula": "K7(P6O18)(NO3)·H2O", "space_group": "P1", "property": "surface energy and band edges", "of": {"face": "(0 1 -1)", "terminations": ["H (out of K3O4H), with H at 0.30 Å, O at 0.54 Å, 2 K (out of K2P) at 2.24 Å, 2 O (out of PO2) at 2.52 Å, 2 O at 3.03 Å, P (out of PO2) at 3.26 Å, P (out of K2P) at 3.56 Å and O at 4.14 Å beneath it as cut", "2 K (out of K2P), with 2 O (out of PO2) at 0.25 Å, 2 O at 0.78 Å, P (out of PO2) at 1.00 Å, P (out of K2P) at 1.29 Å, O at 1.83 Å, O at 2.48 Å, O at 2.59 Å, O at 2.72 Å, P at 3.36 Å, K3O4 (out of K3O4H) at 3.63 Å and PN at 3.86 Å beneath it as cut"]}, "method": {"name": "r²SCAN on a slab", "program": "dft"}, "notes": ["The cut isn't flat, but goes round some atoms.", "The cut breaks 17.1 K–O (2.73 to 3.06 Å) bonds per nm², besides 2.1 H···O (1.75 to 1.90 Å) hydrogen bonds, for the two new faces together.", "The slab's two sides differ, so its energy and stress are their means, and any pair of numbers is in the order of the terminations.", "The slab is bare and stoichiometric. A learned potential (PET-OMat) chose its cut.", "The remaining notes are on the crystal's structure and ground state.", "The gap in r²SCAN is typically 20 to 30% too narrow, by our tests."], "caution": "Some of these results are doubtful; see the notes after them.", "values": {"mean_surface_energy_J_per_m2": null, "ionisation_energy_eV": null, "electron_affinity_eV": null}, "structure": {"cell": {"a": 6.528, "b": 9.693, "c": 9.736, "alpha": 75.78, "beta": 73.18, "gamma": 73.64}, "sites": [["K", "1a", 0, 0, 0], ["K", "1a", 0.0392, 0.605, 0.3833], ["K", "1a", 0.5325, 0.2915, 0.2764], ["K", "1a", 0.5677, 0.9016, 0.6722], ["K", "1a", 0.6001, 0.7415, 0.1142], ["K", "1a", 0.7806, 0.4559, 0.8372], ["K", "1a", 0.9422, 0.1798, 0.5723], ["P", "1a", 0.1019, 0.3104, 0.1317], ["P", "1a", 0.1059, 0.754, 0.744], ["P", "1a", 0.2102, 0.5918, 0.0165], ["P", "1a", 0.349, 0.3139, 0.651], ["P", "1a", 0.4636, 0.1523, 0.9228], ["P", "1a", 0.4681, 0.5939, 0.5358], ["N", "1a", 0.1107, 0.9456, 0.3624], ["H", "1a", 0.5111, 0.9724, 0.2898], ["H", "1a", 0.7475, 0.9447, 0.3117], ["O", "1a", 0.0385, 0.7038, 0.0924], ["O", "1a", 0.0936, 0.3362, 0.2779], ["O", "1a", 0.0982, 0.4627, 0.0163], ["O", "1a", 0.1258, 0.9073, 0.723], ["O", "1a", 0.134, 0.3806, 0.6115], ["O", "1a", 0.1745, 0.8724, 0.2633], ["O", "1a", 0.2235, 0.6891, 0.5945], ["O", "1a", 0.2382, 1.0031, 0.3915], ["O", "1a", 0.2734, 0.6533, 0.8442], ["O", "1a", 0.2939, 0.2504, 0.8229], ["O", "1a", 0.3473, 0.2165, 0.0721], ["O", "1a", 0.4222, 0.5304, 0.0616], ["O", "1a", 0.4473, 0.998, 0.9448], ["O", "1a", 0.4712, 0.439, 0.648], ["O", "1a", 0.4774, 0.5711, 0.3882], ["O", "1a", 0.5105, 0.2001, 0.5711], ["O", "1a", 0.6358, 0.6553, 0.5612], ["O", "1a", 0.6656, 0.9614, 0.2379], ["O", "1a", 0.6817, 0.1904, 0.8639], ["O", "1a", 0.8861, 0.7182, 0.8002], ["O", "1a", 0.9134, 0.9631, 0.435], ["O", "1a", 0.9356, 0.2458, 0.1094]], "relaxed_in": "r²SCAN", "starting_structure": "a measured one from the Crystallography Open Database", "slab": {"atoms": 114, "thickness_A": 17.9, "surface_cell": {"a": 6.53, "b": 14.33, "gamma": 86.1}}}, "ground_state": {"method": "r²SCAN", "program": "dft", "energy_above_hull_meV_per_atom": 12, "magnetic_order": "none"}, "notes_on_the_results": {"notes": ["As cut, the slab has an electric field inside, from a polar cut or from charge that passes between its sides, and it wasn't relaxed. Another termination of this face needn't have one. Such a field tilts a slab's levels, and makes its energy depend on its thickness. So its figures are unreliable, and none is given as a value."], "on_the_method": {"known_error": "None applies, since it gives no value."}}, "run_times": {"this_property": ["The learned potential PET-OMat, first guess at the structure, which DFT may not use (38 atoms): 15 s on 4 vCPUs (Intel Xeon).", "The learned potential PET-OMat, screening and relaxations of candidate slabs, 7 runs: from 2.6 min (at most 128 atoms, 1 face) to 13 min (at most 128 atoms, 12 faces) on 16 vCPUs (Intel Xeon), summing to 34 min.", "r²SCAN single point, 23 runs: from 10 s (38 atoms, 20 k-points) to 9.8 min (114 atoms, 36 k-points, cell with vacuum) on 16 vCPUs, summing to 56 min.", "r²SCAN single point with band energies (38 atoms, 18 k-points, bands at 1 k-point): 16 s on 16 vCPUs (Intel Xeon).", "r²SCAN single point with band energies (38 atoms, 12 k-points, bands at 1 k-point): 20 s on 4 vCPUs (AMD EPYC).", "HSE06 single point with band energies (38 atoms, 12 k-points, bands at 2 k-points): 35 s on 16 vCPUs (AMD EPYC).", "Together these used 24 vCPU-hours.", "These runs were for 8 cuts of its faces together."]}}